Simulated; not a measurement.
{"formula": "Y4IrTeSe2", "space_group": "P2/m", "property": "relaxed structure and formation energy", "method": {"name": "r²SCAN+rVV10", "program": "dft"}, "notes": ["A learned potential took the relaxation's first steps, and DFT finished it. No distortion of lower symmetry was looked for, except any that an order of spins or orbitals brings, so the crystal may be unstable against one.", "The values with spin–orbit coupling rest on a further run, with no atom moved and the spins started along c. All the others leave it out.", "The hull is built from a list of measured and predicted phases of these elements, in the same method. Most of those were relaxed by a learned potential and then loosely by DFT, which in a few left the potential's cell as it was.", "In our tests the cohesive energies of 22 transition metals missed by 0.4 eV per atom on average, and a compound carries its elements' errors in proportion.", "The states at the Fermi level are averaged over about 0.1 eV.", "A label such as Y1 counts that element's sites, in the structure's order.", "The formation energy is relative to hcp Y (ferromagnetic in r²SCAN+rVV10, unlike the real metal; the moments lower that metal by about 40 meV per Y atom), fcc Ir, trigonal Te and trigonal Se.", "Our list of phases has no other structure of this formula, so none was compared."], "caution": "Some of these results are doubtful; see the notes after them.", "structure": {"cell": {"a": 7.244, "b": 4.066, "c": 7.343, "beta": 108.83}, "sites": [["Y", "2m", 0.2457, 0, 0.7794], ["Y", "2n", 0.2316, 0.5, 0.2212], ["Ir", "1a", 0, 0, 0], ["Te", "1f", 0, 0.5, 0.5], ["Se", "1e", 0.5, 0.5, 0], ["Se", "1g", 0.5, 0, 0.5]], "relaxed_in": "r²SCAN+rVV10", "before_relaxation": {"source": "a calculated one from the Alexandria database", "space_group": "P2/m", "cell": {"a": 7.308, "b": 4.097, "c": 7.348, "beta": 108.55}, "sites": [["Y", "2m", 0.2494, 0, 0.7786], ["Y", "2n", 0.2324, 0.5, 0.2197], ["Ir", "1a", 0, 0, 0], ["Te", "1f", 0, 0.5, 0.5], ["Se", "1e", 0.5, 0.5, 0], ["Se", "1g", 0.5, 0, 0.5]]}}, "values": {"formation_energy_eV_per_atom": -1.609, "energy_above_hull_meV_per_atom": 75, "cohesive_energy_eV_per_atom": 5.72, "band_gap_eV": 0.0, "states_at_fermi_level_per_eV_per_atom": 0.47, "unenhanced_sommerfeld_coefficient_mJ_per_K2_per_mol_of_atoms": 1.1, "density_g_per_cm3": 6.76, "volume_Å3_per_atom": 25.59, "magnetic_order": "antiferromagnetic", "kind_of_order_is_decided_in_this_method": true, "net_moment_μB_per_formula_unit": 0.0, "formation_energy_with_spin_orbit_eV_per_atom": -1.604, "band_gap_with_spin_orbit_eV": 0.0, "states_at_fermi_level_with_spin_orbit_per_eV_per_atom": 0.5, "dimensions_of_bonding": 3, "is_polar": false, "nearest_neighbours_Å": {"Y–Ir": 2.77, "Y–Se": 2.87, "Y–Te": 3.03}, "neighbours": {"Y1": "1 Ir at 2.77 Å, 3 Se (2 at 2.87 and 1 at 3.17 Å) and 2 Te at 3.03 Å", "Y2": "2 Ir at 2.80 Å, 3 Se (1 at 2.91 and 2 at 3.09 Å) and 1 Te at 3.04 Å", "Ir": "6 Y (2 at 2.77 and 4 at 2.80 Å) [octahedron, angles 87 to 93°]", "Te": "6 Y (4 at 3.03 and 2 at 3.04 Å)", "Se1": "6 Y (4 at 2.87 and 2 at 2.91 Å)", "Se2": "6 Y (4 at 3.09 and 2 at 3.17 Å)"}, "shortest_distances_of_other_pairs_Å": {"Y–Y": 3.84}, "lowest_mixture_of_other_formulas": [{"formula": "Y6IrSe5", "space_group": "C2/m", "share_of_atoms": 0.6, "formation_energy_eV_per_atom": -1.902, "structure_is_from": "Alexandria"}, {"formula": "Y6IrTe5", "space_group": "C2/m", "share_of_atoms": 0.3, "formation_energy_eV_per_atom": -1.528, "structure_is_by_analogy": true}, {"formula": "YIr", "space_group": "Pm-3m", "share_of_atoms": 0.1, "formation_energy_eV_per_atom": -0.84, "structure_is_from": "the Materials Project"}], "energy_above_that_mixture_meV_per_atom": 75}, "notes_on_the_results": {"notes": ["Through its 2 Te and 3 Se, Y1 shares edges with 8 Y, and corners with 9 Y (Y–Se/Te–Y 83 to 180°). Through its 1 Te and 3 Se, Y2 shares edges with 5 Y, and corners with 10 Y (Y–Se/Te–Y 82 to 180°). That count leaves out Ir.", "Only some starts reach its moments, and DFT often gives such a metal moments that the real one lacks, so this one's may not be real."], "on_the_method": {"known_error": "On compounds with a large volume per atom in our tests, it missed measured formation enthalpies by 0.06 eV per atom and volumes by 1.7% on average. Its competing phases and elements may have used any of our builds. Put on one zero, their energies agreed within 0.13 meV per atom in nine of ten, but about one magnetic run in fifty ended in another state."}}, "run_times": {"relaxation_and_ground_state": ["The learned potential PET-MAD, first guess at the structure, which DFT may not use (8 atoms): 13 s on 4 vCPUs (Intel Xeon).", "r²SCAN+rVV10 single point, 3 runs (8 atoms): from 12 s (144 k-points, light settings) to 19 s (200 k-points, light settings) on 4 vCPUs, summing to 47 s.", "r²SCAN+rVV10 single point, 11 runs: from 10 s (8 atoms, 420 k-points) to 44 s (16 atoms, 216 k-points, spin-polarised) on 16 vCPUs (AMD EPYC), summing to 2.7 min.", "r²SCAN+rVV10 relaxation, 3 runs: from 16 s (8 atoms, 200 k-points, 8 steps) to 67 s (16 atoms, 216 k-points, spin-polarised, 5 steps) on 16 vCPUs (AMD EPYC), summing to 1.9 min.", "r²SCAN+rVV10 single point with band energies (16 atoms, 216 k-points, bands at 154 k-points, spin-polarised): 58 s on 16 vCPUs (AMD EPYC).", "r²SCAN+rVV10 single point with density of states (16 atoms, 48 k-points, 384-point k-mesh for the density of states, spin-polarised): 35 s on 16 vCPUs (AMD EPYC).", "r²SCAN+rVV10+SOC single point with density of states (16 atoms, 48 k-points, 384-point k-mesh for the density of states): 88 s on 16 vCPUs (AMD EPYC).", "Together these used 2.1 vCPU-hours."]}}